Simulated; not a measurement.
{"formula": "Zr4CN3", "space_group": "Pm-3m", "property": "vacancy", "of": {"defect": "Zr vacancy", "site": ["Zr", "1a", 0, 0, 0], "charge": 0}, "method": {"name": "r²SCAN supercell, relaxed in a fixed cell", "program": "dft", "known_error": "In 25 pure metals the vacancy's energy was 0.3 eV from the measured one on average and up to 1.1 eV off; no alloy or metallic compound was checked, and of magnetic compounds only two oxides, whose O vacancies were 0.3 and 0.9 eV too high."}, "notes": ["It is in a supercell of 72 atoms that repeats every 10.3 Å.", "In the compound the chemical potential of Zr is at most its element's, and wherever it is lower, the vacancy costs less by as much.", "An element's sites are numbered in the order in which the structure lists them."], "values": {"formation_energy_with_its_atom_put_in_its_element_eV": 2.98, "the_same_with_no_atom_moved_eV": 4.17, "element_as": "ω-Zr (space group P6/mmm, lower in r²SCAN than its usual form)", "change_of_net_moment_muB": 0.0}, "structure": {"cell": {"a": 4.617}, "sites": [["Zr", "1a", 0, 0, 0], ["Zr", "3c", 0, 0.5, 0.5], ["C", "1b", 0.5, 0.5, 0.5], ["N", "3d", 0.5, 0, 0]], "relaxed_in": "r²SCAN", "starting_structure": "a calculated one from the Alexandria database"}, "ground_state": {"method": "r²SCAN", "program": "dft", "energy_above_hull_meV_per_atom": 5, "magnetic_order": "none"}, "notes_on_the_results": {"notes": ["Of the sites that DFT relaxed, the cheapest is Zr1.", "Relaxing moves the nearest atoms: 6 N by 0.12 Å outwards.", "A learned potential (PET-OMat) gave DFT its first guess, and found no other low minimum by pushing the atoms around this vacancy. A further site was relaxed only with that potential, which puts Zr2 higher, though it can misrank them."]}, "run_times": {"this_property": ["The learned potential PET-OMat, relaxations of a supercell with a vacancy (71 atoms, 2 defect positions): 23 s on 16 vCPUs (AMD EPYC).", "r²SCAN relaxation in a fixed cell, 2 runs (3×3×3 k-mesh): 19 s (72 atoms, 4 steps) and 23 s (71 atoms, 6 steps) on 16 vCPUs.", "r²SCAN single point, 4 runs (71 atoms): from 16 s (3×3×3 k-mesh) to 78 s (162 k-points) on 16 vCPUs (Intel Xeon), summing to 3.1 min.", "r²SCAN single point, 2 runs (8 atoms): 12 s (1,458 k-points) and 25 s (243 k-points) on 4 vCPUs (Intel Xeon).", "Together these used 70 vCPU-minutes.", "Its runs, timed or not, include those on the perfect crystal, but not any shared ones behind its element's energy."]}}